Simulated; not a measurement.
{"formula": "TiGeSi", "space_group": "C2/c", "property": "relaxed structure and formation energy", "method": {"name": "r²SCAN", "program": "dft", "known_error": "On alloys and other crystals with few anions or none in our tests, it missed measured formation enthalpies by 0.05 eV per atom and volumes by 1.5% on average. Its competing phases and elements may have used one too. Put on one zero, their energies agreed within 0.13 meV per atom in nine of ten, but about one magnetic run in fifty ended in another state."}, "notes": ["A learned potential took the relaxation's first steps, and DFT finished it. No distortion of lower symmetry was looked for, except any that an order of spins or orbitals brings, so the crystal may be unstable against one.", "The hull is built from a list of measured and predicted phases of these elements, in the same method. Most of those were relaxed by a learned potential and then loosely by DFT, which in a few left the potential's cell as it was.", "In our tests the cohesive energies of 22 transition metals missed by 0.4 eV per atom on average, and a compound carries its elements' errors in proportion.", "The states at the Fermi level are averaged over about 0.1 eV.", "The formation energy is relative to ω-Ti (lower in r²SCAN than its usual form), diamond Ge and diamond Si."], "values": {"formation_energy_eV_per_atom": -0.435, "energy_above_hull_meV_per_atom": 96, "cohesive_energy_eV_per_atom": 4.85, "band_gap_eV": 0.0, "states_at_fermi_level_per_eV_per_atom": 0.36, "unenhanced_sommerfeld_coefficient_mJ_per_K2_per_mol_of_atoms": 0.85, "density_g_per_cm3": 5.52, "volume_Å3_per_atom": 14.9, "magnetic_order": "none", "dimensions_of_bonding": 3, "is_polar": false, "nearest_neighbours_Å": {"Si–Si": 2.56, "Ti–Ge": 2.58}, "neighbours": {"Ti": "5 Ge (2 at 2.58, 1 at 2.79 and 2 at 2.84 Å), 5 Si (2 at 2.59, 2 at 2.80 and 1 at 2.87 Å) and 4 Ti (2 at 3.24 and 2 at 3.28 Å)", "Ge": "5 Ti (2 at 2.58, 1 at 2.79 and 2 at 2.84 Å), 2 Ge at 2.59 Å and 3 Si (1 at 2.78 and 2 at 2.84 Å)", "Si": "2 Si at 2.56 Å, 5 Ti (2 at 2.59, 2 at 2.80 and 1 at 2.87 Å) and 3 Ge (1 at 2.78 and 2 at 2.84 Å)"}, "lowest_mixture_of_other_formulas": [{"formula": "TiSi", "space_group": "Pnma", "share_of_atoms": 0.667, "formation_energy_eV_per_atom": -0.796, "structure_is_from": "the Materials Project"}, {"formula": "Ge", "share_of_atoms": 0.333}], "energy_above_that_mixture_meV_per_atom": 96}, "structure": {"cell": {"a": 4.901, "b": 8.438, "c": 4.963, "beta": 119.43}, "sites": [["Ti", "4e", 0, 0.1237, 0.25], ["Ge", "4e", 0, 0.7927, 0.25], ["Si", "4e", 0, 0.4634, 0.25]], "relaxed_in": "r²SCAN", "before_relaxation": {"source": "an ordered model of a disordered alloy, made by putting other elements into a structure from the Materials Project or the Crystallography Open Database and relaxing it with the learned potential PET-OMat", "space_group": "C2/c", "cell": {"a": 4.93, "b": 8.469, "c": 4.989, "beta": 119.28}, "sites": [["Ti", "4e", 0, 0.1224, 0.25], ["Ge", "4e", 0, 0.7918, 0.25], ["Si", "4e", 0, 0.4623, 0.25]]}}, "notes_on_the_results": {"notes": ["Another structure of this formula, one from Alexandria in space group Cmcm, lies 40 meV per atom below the crystal. That structure has a formation energy of −0.475 eV per atom and 15.2 Å³ per atom, and is listed with 6 atoms in its primitive cell. On its own mesh of k-points, that structure's gap is zero in r²SCAN.", "No lower state came from starting with parallel or opposed spins."]}, "run_times": {"relaxation_and_ground_state": ["The learned potential PET-MAD, first guess at the structure, which DFT may not use (6 atoms): 9 s on 4 vCPUs (AMD EPYC).", "r²SCAN single point, 9 runs (6 atoms): from 5 s (96 k-points, spin-polarised) to 15 s (7×7×7 k-mesh, spin-polarised, light settings) on 4 vCPUs (AMD EPYC), summing to 90 s.", "r²SCAN single point, 4 runs (12 atoms, spin-polarised, light settings): from 6 s to 9 s (both of those: 180 k-points) on 16 vCPUs (AMD EPYC), summing to 31 s.", "r²SCAN relaxation, 2 runs (6 atoms): 10 s (8×8×8 k-mesh, 6 steps) and 10 s (10×10×10 k-mesh, 4 steps) on 16 vCPUs (AMD EPYC).", "r²SCAN single point with band energies (6 atoms, 8×8×8 k-mesh, bands at 708 k-points): 10 s on 16 vCPUs (AMD EPYC).", "Together these used 23 vCPU-minutes."]}}